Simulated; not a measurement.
{"series": "dissociative adsorption, as the face changes (reaction: Ge₂H₆(g) → Ge₂H₅* + H*; crystal: Ge; cover of the other sites: H)", "what_changes": "the face", "about": "These values are gathered from the members' own records, and the series may have further members that aren't given here. A pair of members is compared in the methods that have both. The methods disagree on it if two put it in opposite orders, each by more than any stated margin, and it's otherwise too close to tell if one is within that margin. Signs are counted likewise. A percentage is null where the mean size is within the margin. Agreement between methods doesn't show that they're right.", "quantities": [{"quantity": "the barrier from the lowest earlier minimum on the surface to the saddle, in eV", "methods_and_checks": ["Plane-wave PAW DFT on slabs in the DFT code, with no zero-point terms. A learned potential proposed the structures, r²SCAN+rVV10 converged them, and any other method is a single point on those. This sort of step missed our check against measurements. Against 3 measured activation energies of hydrides' and HCl's sticking on Si(001) and Ge(001), with zero-point terms added and the lowest of our mechanisms for each, r²SCAN+rVV10 was off by 0.33 eV on average (98% of their mean size), and too low in each. On the same structures the error was 0.26 eV (77%) in HSE06-D3(BJ), 0.21 eV (62%) in rev-vdW-DF2, 0.19 eV (57%) in RPBE. An apparent activation energy of sticking is only a rough measure of the saddle's energy from the gas. RPBE has no dispersion term, so can put a state that dispersion binds, as it does a large adsorbed molecule, far too high. The methods' agreement is therefore also counted without it. A value “on a cluster” is a hybrid's on the slab, corrected to the named method on a cluster that is cut from it, and so isn't independent of that hybrid's."], "members": [{"member": "(001)-2×1, at the two atoms of one dimer (bare Ge and bare Ge)", "r²SCAN+rVV10": 0.54, "HSE06-D3(BJ)": 0.63, "rev-vdW-DF2": 0.6, "RPBE": 0.39, "ωB97M-V on a cluster": 0.79}, {"member": "(110), at two bonded surface atoms (bare Ge and bare Ge)", "r²SCAN+rVV10": 0.7, "HSE06-D3(BJ)": 0.74, "rev-vdW-DF2": 0.77, "RPBE": 0.76, "ωB97M-V on a cluster": 0.86}], "agreement": {"margin": 0.03, "all methods but RPBE and ωB97M-V on a cluster": {"on_each_member's_sign": {"agree": 2, "disagree": 0}, "on_each_pair's_order": {"agree": 1, "disagree": 0}}, "all methods": {"on_each_member's_sign": {"agree": 2, "disagree": 0}, "on_each_pair's_order": {"agree": 1, "disagree": 0}}, "HSE06-D3(BJ) against r²SCAN+rVV10": {"on_each_member's_sign": {"agree": 2, "disagree": 0}, "on_each_pair's_order": {"agree": 1, "disagree": 0}, "mean_difference": 0.065, "mean_absolute_difference_as_percent_of_the_mean_size": 10.5, "mean_absolute_difference_in_changes_between_members_as_percent_of_their_mean_size": 31.2}, "rev-vdW-DF2 against r²SCAN+rVV10": {"on_each_member's_sign": {"agree": 2, "disagree": 0}, "on_each_pair's_order": {"agree": 1, "disagree": 0}, "mean_difference": 0.065, "mean_absolute_difference_as_percent_of_the_mean_size": 10.5, "mean_absolute_difference_in_changes_between_members_as_percent_of_their_mean_size": 6.3}, "RPBE against r²SCAN+rVV10": {"on_each_member's_sign": {"agree": 2, "disagree": 0}, "on_each_pair's_order": {"agree": 1, "disagree": 0}, "mean_difference": -0.045, "mean_absolute_difference_as_percent_of_the_mean_size": 16.9, "mean_absolute_difference_in_changes_between_members_as_percent_of_their_mean_size": 131.3}, "ωB97M-V on a cluster against r²SCAN+rVV10": {"on_each_member's_sign": {"agree": 2, "disagree": 0}, "on_each_pair's_order": {"agree": 1, "disagree": 0}, "mean_difference": 0.205, "mean_absolute_difference_as_percent_of_the_mean_size": 33.1, "mean_absolute_difference_in_changes_between_members_as_percent_of_their_mean_size": 56.3}}}, {"quantity": "the largest rise on the whole way from the reactants to the products, any desorption included, in eV", "methods_and_checks": ["Plane-wave PAW DFT on slabs in the DFT code, with no zero-point terms. A learned potential proposed the structures, r²SCAN+rVV10 converged them, and any other method is a single point on those. This sort of step missed our check against measurements. Against 3 measured activation energies of hydrides' and HCl's sticking on Si(001) and Ge(001), with zero-point terms added and the lowest of our mechanisms for each, r²SCAN+rVV10 was off by 0.33 eV on average (98% of their mean size), and too low in each. On the same structures the error was 0.26 eV (77%) in HSE06-D3(BJ), 0.21 eV (62%) in rev-vdW-DF2, 0.19 eV (57%) in RPBE. An apparent activation energy of sticking is only a rough measure of the saddle's energy from the gas. RPBE has no dispersion term, so can put a state that dispersion binds, as it does a large adsorbed molecule, far too high. The methods' agreement is therefore also counted without it. A value “on a cluster” is a hybrid's on the slab, corrected to the named method on a cluster that is cut from it, and so isn't independent of that hybrid's."], "members": [{"member": "(001)-2×1, at the two atoms of one dimer (bare Ge and bare Ge)", "r²SCAN+rVV10": 0.54, "HSE06-D3(BJ)": 0.63, "rev-vdW-DF2": 0.6, "RPBE": 0.64, "ωB97M-V on a cluster": 0.79}, {"member": "(110), at two bonded surface atoms (bare Ge and bare Ge)", "r²SCAN+rVV10": 0.7, "HSE06-D3(BJ)": 0.74, "rev-vdW-DF2": 0.77, "RPBE": 0.97, "ωB97M-V on a cluster": 0.86}], "agreement": {"margin": 0.03, "all methods but RPBE and ωB97M-V on a cluster": {"on_each_member's_sign": {"agree": 2, "disagree": 0}, "on_each_pair's_order": {"agree": 1, "disagree": 0}}, "all methods": {"on_each_member's_sign": {"agree": 2, "disagree": 0}, "on_each_pair's_order": {"agree": 1, "disagree": 0}}, "HSE06-D3(BJ) against r²SCAN+rVV10": {"on_each_member's_sign": {"agree": 2, "disagree": 0}, "on_each_pair's_order": {"agree": 1, "disagree": 0}, "mean_difference": 0.065, "mean_absolute_difference_as_percent_of_the_mean_size": 10.5, "mean_absolute_difference_in_changes_between_members_as_percent_of_their_mean_size": 31.2}, "rev-vdW-DF2 against r²SCAN+rVV10": {"on_each_member's_sign": {"agree": 2, "disagree": 0}, "on_each_pair's_order": {"agree": 1, "disagree": 0}, "mean_difference": 0.065, "mean_absolute_difference_as_percent_of_the_mean_size": 10.5, "mean_absolute_difference_in_changes_between_members_as_percent_of_their_mean_size": 6.3}, "RPBE against r²SCAN+rVV10": {"on_each_member's_sign": {"agree": 2, "disagree": 0}, "on_each_pair's_order": {"agree": 1, "disagree": 0}, "mean_difference": 0.185, "mean_absolute_difference_as_percent_of_the_mean_size": 29.8, "mean_absolute_difference_in_changes_between_members_as_percent_of_their_mean_size": 106.3}, "ωB97M-V on a cluster against r²SCAN+rVV10": {"on_each_member's_sign": {"agree": 2, "disagree": 0}, "on_each_pair's_order": {"agree": 1, "disagree": 0}, "mean_difference": 0.205, "mean_absolute_difference_as_percent_of_the_mean_size": 33.1, "mean_absolute_difference_in_changes_between_members_as_percent_of_their_mean_size": 56.3}}}, {"quantity": "the saddle's energy from the gas, in eV", "methods_and_checks": ["Plane-wave PAW DFT on slabs in the DFT code, with no zero-point terms. A learned potential proposed the structures, r²SCAN+rVV10 converged them, and any other method is a single point on those. This sort of step missed our check against measurements. Against 3 measured activation energies of hydrides' and HCl's sticking on Si(001) and Ge(001), with zero-point terms added and the lowest of our mechanisms for each, r²SCAN+rVV10 was off by 0.33 eV on average (98% of their mean size), and too low in each. On the same structures the error was 0.26 eV (77%) in HSE06-D3(BJ), 0.21 eV (62%) in rev-vdW-DF2, 0.19 eV (57%) in RPBE. An apparent activation energy of sticking is only a rough measure of the saddle's energy from the gas. RPBE has no dispersion term, so can put a state that dispersion binds, as it does a large adsorbed molecule, far too high. The methods' agreement is therefore also counted without it. A value “on a cluster” is a hybrid's on the slab, corrected to the named method on a cluster that is cut from it, and so isn't independent of that hybrid's."], "members": [{"member": "(001)-2×1, at the two atoms of one dimer (bare Ge and bare Ge)", "r²SCAN+rVV10": 0.0, "HSE06-D3(BJ)": -0.11, "rev-vdW-DF2": 0.12, "RPBE": 0.64, "ωB97M-V on a cluster": 0.12}, {"member": "(110), at two bonded surface atoms (bare Ge and bare Ge)", "r²SCAN+rVV10": 0.25, "HSE06-D3(BJ)": 0.12, "rev-vdW-DF2": 0.4, "RPBE": 0.97, "ωB97M-V on a cluster": 0.33}], "agreement": {"margin": 0.03, "all methods but RPBE and ωB97M-V on a cluster": {"on_each_member's_sign": {"agree": 1, "disagree": 1}, "on_each_pair's_order": {"agree": 1, "disagree": 0}}, "all methods": {"on_each_member's_sign": {"agree": 1, "disagree": 1}, "on_each_pair's_order": {"agree": 1, "disagree": 0}}, "HSE06-D3(BJ) against r²SCAN+rVV10": {"on_each_member's_sign": {"agree": 1, "disagree": 0, "too_close_to_tell": 1}, "on_each_pair's_order": {"agree": 1, "disagree": 0}, "mean_difference": -0.12, "mean_absolute_difference_as_percent_of_the_mean_size": 96.0, "mean_absolute_difference_in_changes_between_members_as_percent_of_their_mean_size": 8.0}, "rev-vdW-DF2 against r²SCAN+rVV10": {"on_each_member's_sign": {"agree": 1, "disagree": 0, "too_close_to_tell": 1}, "on_each_pair's_order": {"agree": 1, "disagree": 0}, "mean_difference": 0.135, "mean_absolute_difference_as_percent_of_the_mean_size": 108.0, "mean_absolute_difference_in_changes_between_members_as_percent_of_their_mean_size": 12.0}, "RPBE against r²SCAN+rVV10": {"on_each_member's_sign": {"agree": 1, "disagree": 0, "too_close_to_tell": 1}, "on_each_pair's_order": {"agree": 1, "disagree": 0}, "mean_difference": 0.68, "mean_absolute_difference_as_percent_of_the_mean_size": 544.0, "mean_absolute_difference_in_changes_between_members_as_percent_of_their_mean_size": 32.0}, "ωB97M-V on a cluster against r²SCAN+rVV10": {"on_each_member's_sign": {"agree": 1, "disagree": 0, "too_close_to_tell": 1}, "on_each_pair's_order": {"agree": 1, "disagree": 0}, "mean_difference": 0.1, "mean_absolute_difference_as_percent_of_the_mean_size": 80.0, "mean_absolute_difference_in_changes_between_members_as_percent_of_their_mean_size": 16.0}}}, {"quantity": "the adsorption energy, in eV", "methods_and_checks": ["Plane-wave PAW DFT on slabs in the DFT code, with no zero-point terms. A learned potential proposed the structures, r²SCAN+rVV10 converged them, and any other method is a single point on those. This sort of step missed our check against measurements. Against 3 measured activation energies of hydrides' and HCl's sticking on Si(001) and Ge(001), with zero-point terms added and the lowest of our mechanisms for each, r²SCAN+rVV10 was off by 0.33 eV on average (98% of their mean size), and too low in each. On the same structures the error was 0.26 eV (77%) in HSE06-D3(BJ), 0.21 eV (62%) in rev-vdW-DF2, 0.19 eV (57%) in RPBE. An apparent activation energy of sticking is only a rough measure of the saddle's energy from the gas. RPBE has no dispersion term, so can put a state that dispersion binds, as it does a large adsorbed molecule, far too high. The methods' agreement is therefore also counted without it. A value “on a cluster” is a hybrid's on the slab, corrected to the named method on a cluster that is cut from it, and so isn't independent of that hybrid's."], "members": [{"member": "(001)-2×1, at the two atoms of one dimer (bare Ge and bare Ge)", "r²SCAN+rVV10": -0.54, "HSE06-D3(BJ)": -0.73, "rev-vdW-DF2": -0.48, "RPBE": 0.24, "ωB97M-V on a cluster": -0.67}, {"member": "(110), at two bonded surface atoms (bare Ge and bare Ge)", "r²SCAN+rVV10": -0.45, "HSE06-D3(BJ)": -0.62, "rev-vdW-DF2": -0.38, "RPBE": 0.21, "ωB97M-V on a cluster": -0.53}], "agreement": {"margin": 0.03, "all methods but RPBE and ωB97M-V on a cluster": {"on_each_member's_sign": {"agree": 2, "disagree": 0}, "on_each_pair's_order": {"agree": 1, "disagree": 0}}, "all methods": {"on_each_member's_sign": {"agree": 0, "disagree": 2}, "on_each_pair's_order": {"agree": 0, "disagree": 0, "too_close_to_tell": 1}}, "HSE06-D3(BJ) against r²SCAN+rVV10": {"on_each_member's_sign": {"agree": 2, "disagree": 0}, "on_each_pair's_order": {"agree": 1, "disagree": 0}, "mean_difference": -0.18, "mean_absolute_difference_as_percent_of_the_mean_size": 36.4, "mean_absolute_difference_in_changes_between_members_as_percent_of_their_mean_size": 22.2}, "rev-vdW-DF2 against r²SCAN+rVV10": {"on_each_member's_sign": {"agree": 2, "disagree": 0}, "on_each_pair's_order": {"agree": 1, "disagree": 0}, "mean_difference": 0.065, "mean_absolute_difference_as_percent_of_the_mean_size": 13.1, "mean_absolute_difference_in_changes_between_members_as_percent_of_their_mean_size": 11.1}, "RPBE against r²SCAN+rVV10": {"on_each_member's_sign": {"agree": 0, "disagree": 2}, "on_each_pair's_order": {"agree": 0, "disagree": 0, "too_close_to_tell": 1}, "mean_difference": 0.72, "mean_absolute_difference_as_percent_of_the_mean_size": 145.5, "mean_absolute_difference_in_changes_between_members_as_percent_of_their_mean_size": 133.3}, "ωB97M-V on a cluster against r²SCAN+rVV10": {"on_each_member's_sign": {"agree": 2, "disagree": 0}, "on_each_pair's_order": {"agree": 1, "disagree": 0}, "mean_difference": -0.105, "mean_absolute_difference_as_percent_of_the_mean_size": 21.2, "mean_absolute_difference_in_changes_between_members_as_percent_of_their_mean_size": 55.6}}}, {"quantity": "the reaction energy, in eV", "methods_and_checks": ["Plane-wave PAW DFT on slabs in the DFT code, with no zero-point terms. A learned potential proposed the structures, r²SCAN+rVV10 converged them, and any other method is a single point on those. This sort of step missed our check against measurements. Against 3 measured activation energies of hydrides' and HCl's sticking on Si(001) and Ge(001), with zero-point terms added and the lowest of our mechanisms for each, r²SCAN+rVV10 was off by 0.33 eV on average (98% of their mean size), and too low in each. On the same structures the error was 0.26 eV (77%) in HSE06-D3(BJ), 0.21 eV (62%) in rev-vdW-DF2, 0.19 eV (57%) in RPBE. An apparent activation energy of sticking is only a rough measure of the saddle's energy from the gas. RPBE has no dispersion term, so can put a state that dispersion binds, as it does a large adsorbed molecule, far too high. The methods' agreement is therefore also counted without it. A value “on a cluster” is a hybrid's on the slab, corrected to the named method on a cluster that is cut from it, and so isn't independent of that hybrid's."], "members": [{"member": "(001)-2×1, at the two atoms of one dimer (bare Ge and bare Ge)", "r²SCAN+rVV10": -2.02, "HSE06-D3(BJ)": -2.2, "rev-vdW-DF2": -1.62, "RPBE": -0.97, "ωB97M-V on a cluster": -2.17}, {"member": "(110), at two bonded surface atoms (bare Ge and bare Ge)", "r²SCAN+rVV10": -1.91, "HSE06-D3(BJ)": -2.1, "rev-vdW-DF2": -1.5, "RPBE": -0.9}], "agreement": {"margin": 0.03, "all methods but RPBE and ωB97M-V on a cluster": {"on_each_member's_sign": {"agree": 2, "disagree": 0}, "on_each_pair's_order": {"agree": 1, "disagree": 0}}, "all methods": {"on_each_member's_sign": {"agree": 2, "disagree": 0}, "on_each_pair's_order": {"agree": 1, "disagree": 0}}, "HSE06-D3(BJ) against r²SCAN+rVV10": {"on_each_member's_sign": {"agree": 2, "disagree": 0}, "on_each_pair's_order": {"agree": 1, "disagree": 0}, "mean_difference": -0.185, "mean_absolute_difference_as_percent_of_the_mean_size": 9.4, "mean_absolute_difference_in_changes_between_members_as_percent_of_their_mean_size": 9.1}, "rev-vdW-DF2 against r²SCAN+rVV10": {"on_each_member's_sign": {"agree": 2, "disagree": 0}, "on_each_pair's_order": {"agree": 1, "disagree": 0}, "mean_difference": 0.405, "mean_absolute_difference_as_percent_of_the_mean_size": 20.6, "mean_absolute_difference_in_changes_between_members_as_percent_of_their_mean_size": 9.1}, "RPBE against r²SCAN+rVV10": {"on_each_member's_sign": {"agree": 2, "disagree": 0}, "on_each_pair's_order": {"agree": 1, "disagree": 0}, "mean_difference": 1.03, "mean_absolute_difference_as_percent_of_the_mean_size": 52.4, "mean_absolute_difference_in_changes_between_members_as_percent_of_their_mean_size": 36.4}}}]}